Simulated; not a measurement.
{"formula": "Ba2LaAuO6", "space_group": "Fm-3m", "property": "Mössbauer parameters", "of": {"nucleus": "197Au"}, "method": {"name": "r²SCAN", "program": "dft", "known_error": "In our tests on ten salts, and no alloy, its splittings missed the measured ones by 0.4 mm/s on average, and by as much where they were small."}, "notes": ["The parameters are for atoms at rest. They are calculated with harder PAW data than usual. Velocities are for the γ ray of 77.3 keV.", "The values leave out spin–orbit coupling.", "The remaining notes are on the crystal's structure and ground state.", "In our tests on compounds of Rh, Ir, Pd, Pt or Au with oxygen or a halogen, the gap in r²SCAN was typically 30 to 50% narrower than HSE06's, which may itself be too wide."], "values": {"sites": {"Au": {"isomer_shift_mm_per_s": null, "quadrupole_splitting_mm_per_s": 0}}}, "structure": {"cell": {"a": 8.601}, "sites": [["Ba", "8c", 0.25, 0.25, 0.25], ["La", "4a", 0, 0, 0], ["Au", "4b", 0.5, 0.5, 0.5], ["O", "24e", 0.2683, 0, 0]], "relaxed_in": "r²SCAN", "starting_structure": "a calculated one from the Open Quantum Materials Database"}, "ground_state": {"method": "r²SCAN", "program": "dft", "energy_above_hull_meV_per_atom": 14, "magnetic_order": "none"}, "notes_on_the_results": {"notes": ["At Au the isomer shift comes out as +1.51 mm/s.", "By Löwdin's projections, Au's d orbitals hold 8.54 electrons. These counts move charge from anions to cations, so they compare only between sites with like neighbours, and to about 0.03 electron.", "The isomer shift is against a source in Pt, from the density at the nucleus by a straight line that is fitted to the measured shifts of 12 sites. It misses those by nearly a fifth of their range, so the shift isn't given as a value."]}, "run_times": {"this_property": ["r²SCAN single point with electric field gradients (10 atoms, 6×6×6 k-mesh, 800 eV cutoff): 12 s on 4 vCPUs (AMD EPYC).", "r²SCAN single point (10 atoms, 6×6×6 k-mesh): 6 s on 4 vCPUs (AMD EPYC).", "Together these used 72 vCPU-seconds."]}}